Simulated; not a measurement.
{"subject": "In₂O₃ with Pb on 6.25% of the In sites (1.9×10²¹ cm⁻³)", "series": ["Dopants on 6.25% of the In sites of In₂O₃ (1.9×10²¹ cm⁻³)", "Pb on In in In₂O₃"], "host": {"name": "In₂O₃", "space_group": "Ia-3", "conventional_vectors_ang": {"a": [0.0, 0.0, -10.157], "b": [0.0, 10.157, 0.0], "c": [10.157, 0.0, 0.0]}, "about": "Its lattice was relaxed beforehand in our DFT code, with r²SCAN.", "conduction_edge_at": "Γ", "valence_edge_at": "0.19 of the way from Γ to H"}, "cell": {"about": "One neutral dopant in a periodic cell with the undoped lattice, so the dopants form an ordered array, all of them substitutional, with no pairs, clusters or compensating defects. It doesn't show whether so much can be dissolved, or how much of it would be active in a real sample. In particular, one neutral dopant can't form a negative DX centre by taking another's electron.", "formula": "In15O24Pb", "nearest_dopants_apart_ang": 8.8, "vectors_ang": [[-5.078, 5.078, 5.078], [5.078, -5.078, 5.078], [5.078, 5.078, -5.078]]}, "structure": {"method": "r²SCAN in VASP 6.6.1 (our patched build), on a k-mesh of 3×3×3, through Γ, with our own optimiser. PBEsol first relaxed 12 starts with no symmetry in a cell of 80 atoms: the dopant on each of the 2 distinct sites, and on the best one or two, with its neighbours moved out or in, with a bond broken in either of two ways, and shaken. r²SCAN then relaxed the lowest few there, each with the symmetry that it nearly had, and the best once more with no symmetry and a bond stretched. The lowest, and up to three others that might be lower at this concentration, were then relaxed in this cell. A form with less symmetry is taken only if it's lower by about 0.03 eV. In r²SCAN, a dopant whose valence differs from the replaced atom's began with a moment, and unless one is given lost it, or was lower without it. A hybrid's own relaxation, which wasn't run, might trap a carrier that this leaves free.", "site": "In 24d, beside 6 O", "point_group": "2", "keeps_the_site's_symmetry": true, "dopant's_move_ang": 0.02, "bonds_ang": ["O 2.200", "O 2.200", "O 2.278", "O 2.278", "O 2.308", "O 2.308"], "the_replaced_atom's_bonds_ang": ["O 2.135", "O 2.135", "O 2.205", "O 2.205", "O 2.228", "O 2.228"], "atoms_near_the_dopant_ang": ["Pb 0.000 0.000 0.000", "O -1.576 -1.006 -1.161", "O -1.576 1.005 1.161", "O 0.838 -1.366 1.619", "O 0.838 1.366 -1.619", "O 1.264 -1.484 -1.235", "O 1.264 1.484 1.235", "In 2.234 0.010 2.554", "In 2.234 -0.010 -2.554", "In 2.233 2.553 -0.356", "In 2.233 -2.553 0.356", "In -0.343 2.217 2.569", "In -0.343 -2.217 -2.569", "O 3.551 0.964 -1.111", "O 3.551 -0.964 1.111", "In -2.895 -0.007 -2.565", "In -2.895 0.007 2.565", "In -0.330 2.893 -2.551", "In -0.330 -2.893 2.551", "In -2.888 2.558 0.330", "In -2.888 -2.558 -0.330", "O -1.436 -1.333 3.493", "O -1.436 1.333 -3.493", "O 0.869 -0.966 -3.962", "O 0.869 0.965 3.962"], "other_forms": [{"energy_over_it_eV": 0.03, "site": "In 8b, beside 6 O", "point_group": "-3", "keeps_the_site's_symmetry": true, "dopant's_move_ang": 0.0, "bonds_ang": ["O 2.266", "O 2.266", "O 2.266", "O 2.266", "O 2.266", "O 2.266"]}], "notes": ["Another site or form lies close, and the other methods might prefer it."]}, "lattice_strain": {"method": "r²SCAN in VASP 6.6.1 (our patched build): the doped cell's stress, less the undoped cell's and corrected for the plane waves' cutoff and the forces left on its atoms, over the host's stiffness. This is the strain that would free the cell, to first order, averaged over the dopant's orientations. It includes the free carriers' own effect. The bands below are at the undoped lattice, and the gap's further change is the undoped host's under this strain, in r²SCAN.", "known_error": "Against measured lattices, for 17 dopants in Si, Ge, diamond, GaAs, GaSb and two oxides, the median error in the strain over the dopants' density was 0.25 Å³, or 9%, with every sign right, which passed our check. In those oxides, Nb's in SrTiO₃ was 1% too large, and Sn's in In₂O₃ 37% too small. It has no layered host.", "mean_linear_strain_percent": 0.51, "linear_strain_over_the_dopants'_density_ang3": 2.67, "gap's_further_change_eV": -0.087}, "bands": {"method": "Each method is a self-consistent run in VASP 6.6.1 (our patched build) on the structure above, with a Gaussian smearing of 0.08 eV and no spin–orbit coupling. Our own script unfolds its orbitals by projecting them on the host's Bloch states. A doped cell's band edge is where most of the weight of the host's edge state has gone, so the dopant's own states may lie in the gap beyond it. Where the dopant splits degenerate states, an edge or valley is the mean of those that fold onto one k-point of the cell. Changes are from the same cell with no dopant, and an edge's own shift is against the mean potential at the cores of the host's atoms beyond the dopant's neighbours. A share on an atom is that of the weight within all the atoms' spheres. Carriers count as free where over half of their orbital (or 35%, if that gives a whole number of them) lies on the host's few states nearest the edge, or nearly all on its nearest dozen, and the edge itself holds some. Two filled orbitals that share one such state evenly count as one. The plane waves reach 430 eV, with the PAW files In_d_GW, O_GW and Pb_d_GW. HSE06 takes Pb_d for the dopant. Levels are from the doped cell's valence edge, and their ranges are over the k-points that were run. The dopant's own are the states with over a quarter of their weight on it, within the energies that were looked at. For these levels, an edge that isn't well defined is taken as the undoped cell's, aligned by the potential at the cores, or, in a cell with no free carriers or partly filled band, as its lowest empty level, if that is higher.", "known_error": "Which of a dopant's carriers are bound, and its own levels, weren't checked against measurements, and one dopant in a cell can't be a mixture of charge states. Mo on 6.25% of In₂O₃'s In sites has no free electrons here in HSE06, though measured Mo-doped films have 2 to 5×10²⁰ cm⁻³. In our tests on F in ZnO and Al in Si, a cutoff of 620 eV with finer grids moved the meta-GGAs' change of gap, Fermi level and mass by at most 1%. For Al in 54 atoms of Si, a finer k-mesh moved HSE06's by 3%, 1% and under 1%. The array's shape matters. For 147 dopants in two shapes of cell, scaled to one concentration, r²SCAN's change of gap differed by a median of 0.012 eV (28% of it), and for one in ten by over 0.04 eV, or more than its own size. ", "HSE06, a screened hybrid": {"k_mesh": "2×2×2, shifted off Γ", "spin": "It was started with a moment, and the array's moments are all parallel. An edge's level is the two spins' mean.", "outcome": "The dopant mixes so strongly with the host's conduction band that its electrons are neither clearly free nor clearly bound, so they are given no number, Fermi level or mass.", "moment_bohr_magnetons": {"in_the_dopant's_sphere": 0.25, "in_its_neighbours'": 0.49}, "undoped_gap_eV": 2.587, "conduction_edge": {"note": "It isn't well defined, since the dopant spreads its weight over levels that lie well apart.", "split_in_the_majority_spin_between": [{"shift_eV": -0.899, "weight_percent": 74}, {"shift_eV": 1.432, "weight_percent": 25}]}, "valence_edge": {"shift_eV": -0.029, "weight_kept_percent": 99, "on_the_dopant_percent": 0.4, "minority_spin_over_majority_eV": 0.055}, "gap_between_the_cell's_filled_and_empty_bands_at_the_k_points_run_eV": -0.497, "dopant's_own_levels": [{"shell": "s", "lies": "in the gap", "spin": "majority", "mean_eV": 2.58, "range_eV": [2.5, 2.76], "filled_percent": 100, "on_the_dopant_percent": 30}], "energies_looked_at_eV": [-1.0, 6.1], "notes": ["The cell's own gap is negative, as its filled and empty bands overlap."]}, "r²SCAN, a meta-GGA": {"k_mesh": "5×5×5, through Γ", "spin": "It was started with a moment, and the array's moments are all parallel. An edge's level is the two spins' mean.", "outcome": "The dopant mixes so strongly with the host's conduction band that its electrons are neither clearly free nor clearly bound, so they are given no number, Fermi level or mass.", "moment_bohr_magnetons": {"in_the_dopant's_sphere": 0.06, "in_its_neighbours'": 0.11}, "undoped_gap_eV": 1.647, "conduction_edge": {"note": "It isn't well defined, since the dopant spreads its weight over levels that lie well apart.", "split_in_the_majority_spin_between": [{"shift_eV": -0.482, "weight_percent": 85}, {"shift_eV": 1.629, "weight_percent": 14}]}, "valence_edge": {"shift_eV": -0.051, "weight_kept_percent": 99, "on_the_dopant_percent": 0.4, "minority_spin_over_majority_eV": 0.009}, "dopant's_own_levels": [{"shell": "s", "lies": "in the conduction band", "spin": "majority", "mean_eV": 2.34, "range_eV": [2.14, 2.44], "filled_percent": 49, "on_the_dopant_percent": 32}], "energies_looked_at_eV": [-1.2, 5.2]}, "TASK, a meta-GGA made for band gaps": {"k_mesh": "5×5×5, through Γ", "spin": "It was started with a moment, and the array's moments are all parallel. An edge's level is the two spins' mean.", "outcome": "The dopant mixes so strongly with the host's conduction band that its electrons are neither clearly free nor clearly bound, so they are given no number, Fermi level or mass.", "moment_bohr_magnetons": {"cell": 0.78, "in_the_dopant's_sphere": 0.27, "in_its_neighbours'": 0.46}, "undoped_gap_eV": 2.665, "conduction_edge": {"note": "It isn't well defined, since the dopant spreads its weight over levels that lie well apart.", "split_in_the_majority_spin_between": [{"shift_eV": -0.864, "weight_percent": 67}, {"shift_eV": 1.13, "weight_percent": 32}]}, "valence_edge": {"shift_eV": -0.023, "weight_kept_percent": 99, "on_the_dopant_percent": 0.7, "minority_spin_over_majority_eV": 0.046}, "impurity_bands_in_the_gap": [{"spin": "majority", "mean_eV": 2.47, "range_eV": [1.82, 2.59], "filled_percent": 89, "on_the_dopant_percent": 35, "on_its_neighbours_percent": 47, "can_hold_electrons": 1}], "dopant's_own_levels": [{"shell": "s", "lies": "in the gap", "spin": "majority", "mean_eV": 2.48, "range_eV": [2.11, 2.59], "filled_percent": 88, "on_the_dopant_percent": 36}, {"shell": "s", "lies": "in the conduction band", "spin": "minority", "mean_eV": 3.0, "range_eV": [2.69, 3.12], "filled_percent": 0, "on_the_dopant_percent": 36}], "energies_looked_at_eV": [-1.2, 6.2]}, "LAK, a meta-GGA made for gaps and bonding": {"k_mesh": "5×5×5, through Γ", "spin": "It was started with a moment, and the array's moments are all parallel. An edge's level is the two spins' mean.", "outcome": "The dopant mixes so strongly with the host's conduction band that its electrons are neither clearly free nor clearly bound, so they are given no number, Fermi level or mass.", "moment_bohr_magnetons": {"cell": 0.7, "in_the_dopant's_sphere": 0.23, "in_its_neighbours'": 0.39}, "undoped_gap_eV": 1.915, "conduction_edge": {"note": "It isn't well defined, since the dopant spreads its weight over levels that lie well apart.", "split_in_the_majority_spin_between": [{"shift_eV": -0.592, "weight_percent": 79}, {"shift_eV": 1.453, "weight_percent": 19}]}, "valence_edge": {"shift_eV": -0.039, "weight_kept_percent": 99, "on_the_dopant_percent": 0.4, "minority_spin_over_majority_eV": 0.033}, "dopant's_own_levels": [{"shell": "s", "lies": "in the conduction band", "spin": "majority", "mean_eV": 2.31, "range_eV": [1.99, 2.41], "filled_percent": 82, "on_the_dopant_percent": 33}], "energies_looked_at_eV": [-1.1, 5.5]}}, "run_times": ["PBEsol relaxation of a doped cell in VASP, 12 runs (80 atoms): 266 to 812 s each on 8 vCPUs (AMD EPYC, Intel Xeon).", "r²SCAN relaxation of a doped cell in VASP, 4 runs (40 to 80 atoms): 329 to 10,225 s each on 32 vCPUs (AMD EPYC, Intel Xeon).", "r²SCAN relaxation of a doped cell in VASP, 2 runs (40 atoms): 486 to 871 s each on 16 vCPUs (AMD EPYC, Intel Xeon).", "r²SCAN bands of the doped cell in VASP, 2 runs (40 atoms): 1,347 to 3,438 s each on 32 vCPUs (AMD EPYC, Intel Xeon).", "r²SCAN stress of the doped cell in VASP (40 atoms): 2,870 s on 32 vCPUs (Intel Xeon).", "r²SCAN stress of the undoped cell in VASP (40 atoms): 1,062 s on 16 vCPUs (AMD EPYC).", "r²SCAN bands of the undoped cell in VASP (40 atoms): 1,130 s on 16 vCPUs (AMD EPYC).", "r²SCAN bands of the undoped cell with carriers in a uniform background in VASP (40 atoms): 519 s on 16 vCPUs (AMD EPYC).", "TASK bands of the doped cell in VASP (40 atoms): 2,125 s on 32 vCPUs (AMD EPYC).", "TASK bands of the undoped cell in VASP (40 atoms): 999 s on 16 vCPUs (Intel Xeon).", "LAK bands of the doped cell in VASP (40 atoms): 2,341 s on 32 vCPUs (AMD EPYC).", "LAK bands of the undoped cell in VASP (40 atoms): 604 s on 32 vCPUs (Intel Xeon).", "HSE06 bands of the doped cell in VASP (40 atoms): 2,731 s on 32 vCPUs (AMD EPYC).", "HSE06 bands of the undoped cell in VASP (40 atoms): 1,181 s on 32 vCPUs (AMD EPYC).", "HSE06 bands of the undoped cell with carriers in a uniform background in VASP (40 atoms): 1,150 s on 32 vCPUs (AMD EPYC)."]}